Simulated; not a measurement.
{"formula": "Sc2Rh4ZnIn", "space_group": "R-3m", "property": "relaxed structure and formation energy", "method": {"name": "r²SCAN", "program": "dft", "known_error": "On alloys and other crystals with few anions or none in our tests, it missed measured formation enthalpies by 0.05 eV per atom and volumes by 1.5% on average. Its competing phases and elements may have used any of our builds. Put on one zero, their energies agreed within 0.13 meV per atom in nine of ten, but about one magnetic run in fifty ended in another state."}, "notes": ["A learned potential took the relaxation's first steps, and DFT finished it. No distortion of lower symmetry was looked for, except any that an order of spins or orbitals brings, so the crystal may be unstable against one.", "The hull is built from a list of measured and predicted phases of these elements, in the same method. Most of those were relaxed by a learned potential and then loosely by DFT, which in a few left the potential's cell as it was.", "In our tests the cohesive energies of 22 transition metals missed by 0.4 eV per atom on average, and a compound carries its elements' errors in proportion.", "The states at the Fermi level are averaged over about 0.1 eV.", "A label such as Rh1 counts that element's sites, in the structure's order.", "Our list of phases has no other structure of this formula, so none was compared."], "structure": {"cell": {"a": 4.449, "c": 21.822}, "sites": [["Sc", "6c", 0, 0, 0.2527], ["Rh", "6c", 0, 0, 0.1227], ["Rh", "6c", 0, 0, 0.3731], ["Zn", "3a", 0, 0, 0], ["In", "3b", 0, 0, 0.5]], "relaxed_in": "r²SCAN", "before_relaxation": {"source": "a calculated one from the Alexandria database", "space_group": "R-3m", "cell": {"a": 4.489, "c": 21.991}, "sites": [["Sc", "6c", 0, 0, 0.2526], ["Rh", "6c", 0, 0, 0.1227], ["Rh", "6c", 0, 0, 0.3732], ["Zn", "3a", 0, 0, 0], ["In", "3b", 0, 0, 0.5]]}}, "values": {"formation_energy_eV_per_atom": -0.874, "energy_above_hull_meV_per_atom": 4, "cohesive_energy_eV_per_atom": 5.08, "band_gap_eV": 0.0, "states_at_fermi_level_per_eV_per_atom": 0.33, "unenhanced_sommerfeld_coefficient_mJ_per_K2_per_mol_of_atoms": 0.78, "density_g_per_cm3": 9.08, "volume_Å3_per_atom": 15.58, "magnetic_order": "none", "dimensions_of_bonding": 3, "is_polar": false, "nearest_neighbours_Å": {"Sc–Rh": 2.63, "Rh–Zn": 2.68, "Rh–In": 2.74}, "neighbours": {"Sc": "8 Rh at 2.63 to 2.84 Å, 3 Zn at 3.11 Å and 3 In at 3.18 Å", "Rh1": "1 Zn at 2.68 Å, 4 Sc (3 at 2.73 and 1 at 2.84 Å), 3 In at 2.74 Å and 6 Rh (3 at 3.14 and 3 at 3.21 Å)", "Rh2": "4 Sc (1 at 2.63 and 3 at 2.72 Å), 3 Zn at 2.71 Å, 1 In at 2.77 Å and 6 Rh (3 at 3.10 and 3 at 3.14 Å)", "Zn": "8 Rh (2 at 2.68 and 6 at 2.71 Å) and 6 Sc at 3.11 Å", "In": "8 Rh (6 at 2.74 and 2 at 2.77 Å) and 6 Sc at 3.18 Å"}, "lowest_mixture_of_other_formulas": [{"formula": "ScRh2In", "space_group": "Fm-3m", "share_of_atoms": 0.5, "formation_energy_eV_per_atom": -0.926, "structure_is_from": "the Materials Project"}, {"formula": "ScRh2Zn", "space_group": "P4/mmm", "share_of_atoms": 0.5, "formation_energy_eV_per_atom": -0.83, "structure_is_from": "OQMD"}], "energy_above_that_mixture_meV_per_atom": 4}, "notes_on_the_results": {"notes": ["The formation energy is relative to hcp Sc (ferromagnetic in r²SCAN, unlike the real metal; the moments lower that metal by about 40 meV per Sc atom), fcc Rh, hcp Zn and tetragonal In.", "No lower state came from starting with parallel spins."]}, "run_times": {"relaxation_and_ground_state": ["The learned potential PET-MAD, first guess at the structure, which DFT may not use (8 atoms): 18 s on 4 vCPUs (AMD EPYC).", "r²SCAN single point, 5 runs (8 atoms): from 8 s (256 k-points, spin-polarised, light settings) to 20 s (864 k-points) on 4 vCPUs (AMD EPYC), summing to 59 s.", "r²SCAN relaxation (8 atoms, 338 k-points, 4 steps): 15 s on 4 vCPUs (AMD EPYC).", "r²SCAN single point with band energies (8 atoms, 392 k-points, bands at 180 k-points): 21 s on 4 vCPUs (AMD EPYC).", "Together these used 7.5 vCPU-minutes."]}}